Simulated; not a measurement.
{"formula": "Zn2As2O7", "space_group": "C2/c", "property": "point defect", "of": {"defect": "interstitial H"}, "method": {"name": "HSE06 supercell at one k-point, with the atoms held where r²SCAN left them after a search in PBEsol, and corrected for its size", "program": "VASP 6.6.1, with our DFT code for the band gap and the permittivities, and pydefect 0.10.1 for the correction"}, "notes": ["Charges from +1 to −1 were calculated, in a supercell of 66 atoms whose images lie 8.4 Å apart. There, at one mean-value k-point, away from Γ, VASP relaxed twelve defect structures with PBEsol, and then, with r²SCAN, the best at each charge that the defect held. A relaxation stops, often at its first step in the second functional, once it is predicted to gain under 4 meV more in the first or 8 meV in the second, and that gain is counted. One that runs out of steps may have up to 50 meV left. The size correction (after Kumagai and Oba) uses a static permittivity of 8.3 to 11.3 by axis.", "Only its likeliest places were calculated, so a lower one may have been missed. Only the nearest neighbours are listed, so longer bonds may be left out.", "The remaining notes are on the crystal's structure and ground state.", "The gap in r²SCAN is typically 20 to 30% too narrow, by our tests."], "caution": "Some of these results are doubtful; see the notes after them.", "values": {"host_band_gap_eV": 4.19, "stable_charges": null, "transition_levels": [{"charges": "+1/-1", "above_valence_band_eV": null, "below_conduction_band_eV": null}]}, "structure": {"cell": {"a": 20.171, "b": 8.422, "c": 9.659, "beta": 100.04}, "sites": [["Zn", "8f", 0.0158, 0.1853, 0.0377], ["Zn", "8f", 0.164, 0.3152, 0.1651], ["Zn", "8f", 0.1845, 0.3136, 0.7078], ["As", "8f", 0.0684, 0.4832, 0.8679], ["As", "8f", 0.0984, 0.0017, 0.3135], ["As", "8f", 0.2408, 0.0186, 0.539], ["O", "4e", 0, 0.5942, 0.25], ["O", "8f", 0.0315, 0.0123, 0.8956], ["O", "8f", 0.0517, 0.3473, 0.4411], ["O", "8f", 0.0861, 0.3337, 0.984], ["O", "8f", 0.0925, 0.1597, 0.2056], ["O", "8f", 0.1159, 0.1611, 0.7331], ["O", "8f", 0.1306, 0.4986, 0.7728], ["O", "8f", 0.1603, 0.0617, 0.4535], ["O", "8f", 0.2071, 0.4916, 0.5785], ["O", "8f", 0.2372, 0.1544, 0.1243], ["O", "8f", 0.2443, 0.3263, 0.3517]], "relaxed_in": "r²SCAN", "starting_structure": "a measured one from the Crystallography Open Database"}, "ground_state": {"method": "r²SCAN", "program": "our DFT code", "energy_above_hull_meV_per_atom": 0, "magnetic_order": "none"}, "notes_on_the_results": {"notes": ["VASP then ran HSE06 on three of the defect's structures and on the perfect cell, with the atoms held. Those are the states that were stable in r²SCAN or might become so, and the hybrid hasn't tested any other charge. The valence-band top is the perfect cell's highest level, moved by r²SCAN's step from its k-point to the true top, and the gap of 4.2 eV is HSE06's by our DFT code.", "As the Fermi level rises through the gap, the defect's charge seems to go from +1 to −1. (+1/−1) isn't settled: at a charge of 0, the study in r²SCAN, with self-interaction taken out, traps its electron, and the hybrid binds it less than that study does, and by under 0.6 eV if at all, on a structure from that study. Whatever that state's energy, the charges +1 and −1 cross 3.64 eV above the valence-band top and 0.55 eV below the conduction-band bottom, so the donor level is at least that deep. The charge of −1 may not be stable at all, since the state at a charge of 0 may lie lower.", "Counting from the valence-band top, the study from r²SCAN's energies, in the same gap, has (+1/0) at 3.15 eV; (0/−1) unsettled at 3.81 eV. That study's energy at a charge of 0 isn't plain r²SCAN's, whose self-interaction tends to spread a carrier. The trapped electron's energy is taken from its orbital, as calculated in the same structure without that carrier. Not all of that study's levels are settled.", "At a charge of +1, it has 1 O at 1.10 Å. At a charge of −1, it has 1 As at 1.49 Å, and one O atom has moved 1.8 Å away from it.", "With self-interaction taken out, the study in r²SCAN traps an electron 1.04 eV from the conduction-band bottom, at a charge of 0. Methods can differ by half an eV or more on such a carrier, even on one structure.", "At a charge of −1 at least one starting structure didn't settle, or rearranged the whole cell, and is left out.", "These further numbers aren't settled. A state at a charge of 0 isn't counted, since a carrier is bound less than in r²SCAN with its self-interaction taken out. If it is counted, then by HSE06's own states, at +1, 0 and −1, the metastable (+1/0) lies 0.48 eV below the conduction-band bottom.", "HSE06 often makes so wide a gap too narrow, by a few tenths of an eV or, in the widest, by over 2 eV, so levels may lie further from one edge or both than is given, and one just inside the true gap may be missed."], "on_the_method": {"known_error": "This sort of defect wasn't checked systematically, but donors' levels deeper than 0.1 eV were 0.3 eV from measured ones on average, and anion vacancies' 0.5 eV."}}, "run_times": {"this_property": ["Our DFT code, r²SCAN single point (66 atoms, 15 k-points): 12 s on 16 vCPUs (AMD EPYC).", "Our DFT code, HSE06 single point with band energies (66 atoms, 9 k-points, bands at 1 k-point): 3.9 min on 32 vCPUs (AMD EPYC).", "Our DFT code, r²SCAN single point with band energies (66 atoms, 30 k-points, bands at 4 k-points): 25 s on 16 vCPUs (AMD EPYC).", "Our DFT code, r²SCAN DFPT Γ-point phonons, permittivity and Born charges with their ground state (66 atoms, 30 k-points, further k-points of its own for the field's response): 12 min on 16 vCPUs (AMD EPYC).", "pydefect, finite-size charge corrections, 21 runs: 2 to 5 s each on 4 vCPUs (AMD EPYC), summing to 53 s.", "Its runs, timed or not, include those on the perfect crystal, and the semilocal search for the defect's structures."]}}